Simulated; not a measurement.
{"formula": "CsRbBr2", "space_group": "P4/mmm", "property": "refractive index and optical absorption", "method": {"name": "r²SCAN+rVV10 by independent particles, moved to HSE06's gap, without excitons, local fields, phonons or spin–orbit coupling", "program": "dft", "known_error": "In our tests on 54 crystals with direct gaps over 1.2 eV, it missed the refractive index measured below the gap by 3% on average, while Abbe numbers were about a quarter too high, and absorption near the edge was often only half the measured."}, "notes": ["The onsets rest on HSE06's gap, which is too narrow in such halides, and leave out excitons, which lower a real edge and so take back part of that error. In our tests on five, that gap lay from 1.5 eV under the measured edge of absorption to 0.3 above it.", "The remaining notes are on the crystal's structure and ground state.", "The gap of a halide in r²SCAN+rVV10 is typically 25 to 35% too narrow, by our tests."], "caution": "Some of these results are doubtful; see the notes after them.", "structure": {"cell": {"a": 4.991, "c": 7.059}, "sites": [["Cs", "1a", 0, 0, 0], ["Rb", "1d", 0.5, 0.5, 0.5], ["Br", "1b", 0, 0, 0.5], ["Br", "1c", 0.5, 0.5, 0]], "relaxed_in": "r²SCAN+rVV10", "starting_structure": "a calculated one from the Open Quantum Materials Database"}, "values": {"refractive_index_at_long_wavelengths": 1.61, "electronic_permittivity": 2.59, "refractive_index_at_589_nm": 1.63, "birefringence_at_long_wavelengths": 0.0, "birefringence_at_589_nm": 0.0, "abbe_number": 38, "onset_of_direct_absorption_at_1_per_μm_eV": 5.46, "onset_above_band_gap_eV": 0.03, "onset_of_direct_absorption_at_10_per_μm_eV": 6.26, "direct_absorption_at_589_nm_per_μm": 0, "efficiency_of_an_ideal_solar_cell_0.5_μm_thick_by_direct_absorption_percent": 0.0}, "ground_state": {"method": "r²SCAN+rVV10", "program": "dft", "energy_above_hull_meV_per_atom": 36, "magnetic_order": "none"}, "notes_on_the_results": {"notes": ["Every transition is moved up by 0.69 eV, which makes the least direct gap 5.43 eV, as in HSE06. That is also its band gap.", "The transition across r²SCAN+rVV10's least direct gap, at Γ, is allowed: its Kane energy 2|p|²/m is 4.43 eV, as a mean over polarisations (3.9 across c and 5.5 along c). That is summed over the 3 transitions within about 0.03 eV of the lowest.", "The polarisations' onsets lie close together: their spread, from where one reaches 1 per μm to where all do, is 0.01 eV.", "Up to 12 eV, the mean ε₂, smoothed by 0.1 eV, has peaks of 3.6 at 8.0 eV and 4.1 at 10.3 eV.", "Spin–orbit coupling, which is left out, narrows the least direct gap by 0.20 eV, and may move the onsets by as much.", "The remaining notes are on the crystal's structure and ground state.", "Another structure of this formula, one from Alexandria in space group R-3m, lies 10 meV per atom below the crystal."]}, "run_times": {"this_property": ["HSE06 single point with band energies (4 atoms, 32 k-points, bands at 1 k-point): 9 s on 16 vCPUs (Intel Xeon).", "r²SCAN+rVV10 single point with independent-particle optics (4 atoms, 96 k-points, 48-point k-mesh for the optics, 46 bands, k·p interpolation between the k-points): 16 s on 4 vCPUs (Intel Xeon).", "r²SCAN+rVV10 single point with independent-particle optics (4 atoms, 96 k-points, 1 k-point for the optics, 16 empty bands): 8 s on 4 vCPUs (Intel Xeon).", "Together these used 4.0 vCPU-minutes."]}}